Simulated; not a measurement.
{"formula": "TiVGeC", "space_group": "P-6m2", "property": "magnetic ground state among collinear orders", "method": {"name": "r²SCAN", "program": "dft", "known_error": "On metals of V to Ni other than oxides and halides in our tests, it told rightly whether a magnet has a net moment or is an antiferromagnet in 82 of 96, made strong magnets' net moments 14% too large on average, and gave moments to 13 of 22 that have no magnetic order. Its competing phases and elements may have used any of our builds. Put on one zero, their energies agreed within 0.13 meV per atom in nine of ten, but about one magnetic run in fifty ended in another state."}, "notes": ["The moments are spins alone, and a site's is that within a sphere whose radius is about 0.4 of its atom's shortest bond.", "Plain r²SCAN's moments in the antiferromagnetic metals that we tested were about right where the measured ones are large, but 1 to 2 μB too high where those are about 2 μB or less. Plain r²SCAN also gives moments, small or large, to many metals that have no magnetic order."], "caution": "Some of these results are doubtful; see the notes after them.", "structure": {"cell": {"a": 3.038, "c": 12.506}, "sites": [["Ti", "2g", 0, 0, 0.3337], ["V", "2h", "1/3", "2/3", 0.1549], ["Ge", "1a", 0, 0, 0], ["Ge", "1d", "1/3", "2/3", 0.5], ["C", "2i", "2/3", "1/3", 0.2403]], "relaxed_in": "r²SCAN", "starting_structure": "a calculated one from the Open Quantum Materials Database"}, "values": {"magnetic_order": "antiferromagnetic", "kind_of_order_is_decided_in_this_method": true, "net_moment_μB_per_formula_unit": 0.0, "site_moments_μB": {"V": [0.42, -0.42], "C": [0.03, -0.03]}, "list_of_orders": [{"order": "the ground state's order (spins opposed in none of the V–V pairs at 3.03 Å, all at 3.89 Å and none at 8.65 Å)", "energy_meV_per_magnetic_atom": -5.6}, {"order": "spins opposed in none of the V–V pairs at 3.03 Å, all at 3.89 Å and all at 8.65 Å", "energy_meV_per_magnetic_atom": -4.5}, {"order": "spins opposed in none of the V–V pairs at 3.03 Å, none at 3.89 Å and all at 8.65 Å", "energy_meV_per_magnetic_atom": -0.5}, {"order": "parallel spins", "energy_meV_per_magnetic_atom": 0}]}, "ground_state": {"method": "r²SCAN", "program": "dft", "energy_above_hull_meV_per_atom": 15}, "notes_on_the_results": {"notes": ["By their coarse meshes of k-points, the list's energies can be several meV off.", "Spins are parallel out to 3.04 Å, and opposed in all of the V–V pairs at 3.87 Å and in all at 4.92 Å. The spins form (001) layers 3.9 to 8.6 Å apart, two up and two down. DFT often gives a metal weak moments that the real one lacks, so this one's may not be real.", "This is the lowest state found from 11 collinear starts. The list's distances and energies, per V, are from rougher runs with fewer k-points, on the structure relaxed from parallel spins. With the two compared states relaxed and with the full k-points, this state lies 5.0 meV per V below parallel spins. The list leaves out further states, from +13.8 up."]}}